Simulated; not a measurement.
{"formula": "SrAu2P4", "space_group": "Fddd", "property": "relaxed structure and formation energy", "method": {"name": "r²SCAN", "program": "dft", "known_error": "On compounds other than oxides and halides in our tests, it missed measured formation enthalpies by 0.06 eV per atom and volumes by 1.6% on average. Its competing phases and elements may have used one too. Put on one zero, their energies agreed within 0.13 meV per atom in nine of ten, but about one magnetic run in fifty ended in another state."}, "notes": ["A learned potential took the relaxation's first steps, and DFT finished it. No distortion of lower symmetry was looked for, except any that an order of spins or orbitals brings, so the crystal may be unstable against one.", "The values with spin–orbit coupling rest on a further run, with no atom moved. All the others leave it out.", "The hull is built from a list of measured and predicted phases of these elements, in the same method. Most of those were relaxed by a learned potential and then loosely by DFT, which in a few left the potential's cell as it was.", "In our tests the cohesive energies of 22 transition metals missed by 0.4 eV per atom on average, and a compound carries its elements' errors in proportion.", "Our list of phases has no other structure of this formula, so none was compared."], "caution": "Some of these results are doubtful; see the notes after them.", "structure": {"origin_choice": 2, "cell": {"a": 6.182, "b": 9.184, "c": 21.999}, "sites": [["Sr", "8a", 0.125, 0.125, 0.125], ["Au", "16g", 0.125, 0.125, 0.2949], ["P", "32h", 0.0551, 0.014, 0.5476]], "relaxed_in": "r²SCAN", "before_relaxation": {"source": "a calculated one, made by putting other elements into a structure from the Materials Project or the Crystallography Open Database and relaxing it with the learned potential PET-OMat", "space_group": "Fddd", "origin_choice": 2, "cell": {"a": 6.077, "b": 9.463, "c": 22.315}, "sites": [["Sr", "8a", 0.125, 0.125, 0.125], ["Au", "16g", 0.125, 0.125, 0.2945], ["P", "32h", 0.055, 0.0161, 0.5471]]}}, "values": {"formation_energy_eV_per_atom": -0.512, "energy_above_hull_meV_per_atom": 22, "cohesive_energy_eV_per_atom": 3.68, "band_gap_eV": 0.16, "gap_is_direct": false, "least_direct_gap_eV": 0.67, "density_g_per_cm3": 6.44, "volume_Å3_per_atom": 22.3, "magnetic_order": "none", "formation_energy_with_spin_orbit_eV_per_atom": -0.511, "band_gap_with_spin_orbit_eV": 0.21, "least_direct_gap_with_spin_orbit_eV": 0.71, "dimensions_of_bonding": 3, "is_polar": false, "nearest_neighbours_Å": {"P–P": 2.21, "Au–P": 2.35, "Sr–Au": 3.28}, "neighbours": {"Sr": "6 Au (4 at 3.28 and 2 at 3.74 Å) and 4 P at 3.32 Å", "Au": "2 P at 2.35 Å (177° apart), 3 Sr (2 at 3.28 and 1 at 3.74 Å) and 2 Au at 3.40 Å", "P": "2 P at 2.21 and 2.22 Å, 1 Au at 2.35 Å and 1 Sr at 3.32 Å"}, "lowest_mixture_of_other_formulas": [{"formula": "Au2P3", "space_group": "C2/m", "share_of_atoms": 0.51, "formation_energy_eV_per_atom": -0.166, "structure_is_from": "the Materials Project"}, {"formula": "SrP3", "space_group": "C2/m", "share_of_atoms": 0.245, "formation_energy_eV_per_atom": -0.784, "structure_is_from": "the Materials Project"}, {"formula": "SrAuP", "space_group": "P6_3/mmc", "share_of_atoms": 0.245, "formation_energy_eV_per_atom": -1.051, "structure_is_from": "the Materials Project"}], "energy_above_that_mixture_meV_per_atom": 22}, "notes_on_the_results": {"notes": ["With a gap as narrow as this crystal's, r²SCAN can put the wrong valley lowest, as it does in Ge.", "The formation energy is relative to fcc Sr (ferromagnetic in r²SCAN, unlike the real metal; the moments lower it by about 8 meV per atom), fcc Au and black P (measured enthalpies usually start from red P or else from white P, which lies higher).", "The relaxed crystal is itself among the listed phases, one built by analogy with a form of BaAu₂P₄.", "No moments survive from a start with parallel spins.", "The band gap is indirect, from the zone-boundary point k = (0.5, 0.5, 0.5) to a point near k = (0.71, 0, 0). The least direct gap lies at a point near k = (0.68, 0.12, 0). Here k is in the reciprocal axes of the conventional cell.", "In r²SCAN, a gap as narrow as this crystal's is often half the real one, or less."]}, "run_times": {"relaxation_and_ground_state": ["The learned potential PET-MAD, first guess at the structure, which DFT may not use (14 atoms): 12 s on 4 vCPUs (Intel Xeon).", "r²SCAN single point, 6 runs (14 atoms): from 7 s (48 k-points, light settings) to 22 s (160 k-points) on 4 vCPUs (AMD EPYC), summing to 80 s.", "r²SCAN relaxation (14 atoms, 64 k-points, 5 steps): 11 s on 16 vCPUs (AMD EPYC).", "r²SCAN single point with band energies, 2 runs (14 atoms, 96 k-points): 9 s (bands at 34 k-points) and 12 s (bands at 79 k-points) on 16 vCPUs (AMD EPYC).", "r²SCAN single point with band energies, 3 runs (14 atoms, 96 k-points, bands at 15 k-points): 16 s each on 4 vCPUs (AMD EPYC), summing to 48 s.", "r²SCAN+SOC single point with band energies (14 atoms, 48 k-points, bands at 13 k-points): 13 s on 16 vCPUs (AMD EPYC).", "Together these used 21 vCPU-minutes."]}}